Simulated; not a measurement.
{"formula": "HfTiSbAs", "space_group": "P6_3mc", "property": "optical response and colour of a metal", "method": {"name": "r²SCAN", "program": "dft", "known_error": "In our tests on 21 metals, its reflectance near 633 nm missed the measured one by 4 percentage points in the median, but by 19 to 28 in copper, TiN and AuAl₂, and in an earlier test by 38 in VN."}, "notes": ["The spectrum is that of independent particles, without local fields or spin–orbit coupling. The free electrons' damping isn't calculated, but taken as 0.1 eV. The transitions between bands are smeared by 0.1 eV, and their lifetimes, which would smooth peaks and dips, are left out.", "A reflectance is a flat surface's at normal incidence, and the colour is that of its mirror reflection in daylight. They and ε are means over polarisations. The film is free-standing and has that mean ε, and the sunlight is AM1.5G. The sphere is far smaller than the wavelength, and a value for a range is a mean over photon energy.", "The lowest plasmon is taken as the first energy at which ε₁ rises through zero with an ε₂ under 2, or under 5 if that zero is sharp. The strongest peak of energy loss can lie far higher. Over 8 eV ε₁ often grazes zero, so the plasmon can be many eV wide, and another zero could have counted. Its energy hasn't been tested against measurement."], "values": {"unscreened_plasma_energy_of_free_electrons_eV": 2.28, "least_unscreened_plasma_energy_over_polarisations_eV": 1.99, "polarisation_of_plasmon_and_onset": "across c", "lowest_plasmon_eV": 18.49, "interband_onset_eV": null, "reflectance_percent": {"450 nm": 48, "550 nm": 46, "633 nm": 47, "650 nm": 47}, "permittivity_at_633_nm": {"ε1": 4.8, "ε2": 17}, "interband_ε2": {"0.5 eV": 54, "0.75 eV": 40, "1 eV": 33, "1.25 eV": 24, "1.5 eV": 21, "2 eV": 17, "3 eV": 16, "5 eV": 9.8}, "colour_CIELAB": {"L*": 74, "a*": 0, "b*": -1, "C*": 1}, "sunlight_absorbed_by_an_opaque_piece_percent": 48, "daylight_through_a_10_nm_film_percent": 26, "width_of_hyperbolic_range_eV": 0.0, "absorption_of_a_small_sphere_in_water_um2_per_um3": {"400 to 700 nm": 13, "700 to 1350 nm": 5.8}, "mean_interband_ε2_from_800_to_2500_nm": 33}, "structure": {"cell": {"a": 3.829, "c": 12.86}, "sites": [["Hf", "2b", "1/3", "2/3", 0], ["Ti", "2b", "1/3", "2/3", 0.2859], ["Sb", "2b", "1/3", "2/3", 0.6485], ["As", "2a", 0, 0, 0.3859]], "relaxed_in": "r²SCAN", "starting_structure": "a calculated one from the Open Quantum Materials Database"}, "ground_state": {"method": "r²SCAN", "program": "dft", "energy_above_hull_meV_per_atom": 0, "magnetic_order": "none"}, "notes_on_the_results": {"notes": ["The free electrons' plasma energy is 2.28 eV (2.4 across c and 2.0 along c). The plasmon is given for light polarised across c, where the crystal conducts best. That polarisation's ε₁ first rises through zero at 0.60 eV, but with an ε₂ of 49 that is too damped to count as a plasmon. The lowest zero that is sharp, or has little loss, is the plasmon at 18.49 eV.", "For light polarised across c, the ε₂ of the transitions between bands is already over 1 at 0.3 eV, the lowest energy that is looked at, so no onset is given. A clear window, in which it stays under 1 just above the plasmon, is looked for only where the plasmon lies under 5 eV.", "At 633 nm, by axis, ε is 6.2 + 14i across c and 2.2 + 23i along c. Depending on the polarisation, it reflects 43% across c and 55% along c, a contrast of 12 points.", "The absorption of a small sphere of it in water has no strong, clear peak between 0.5 and 5 eV, but rises to 49 μm² per μm³ by 5 eV. The sphere's plasmon needs ε₁ near −3.5 and a small ε₂.", "From 3.54 eV to 4.12 eV, ε₁ is negative for one polarisation and positive for another, and that is the widest of several such stretches. But to count as hyperbolic it has to be larger in size than ε₂ in both, and no such range is 0.05 eV wide. Within that stretch it comes nearest at 3.75 eV, where ε is −0.59 + 13i across c and 0.53 + 11i along c."]}, "run_times": {"this_property": ["r²SCAN single point with independent-particle optics (8 atoms, 484 k-points, 138 bands, k·p interpolation between the k-points): 94 s on 4 vCPUs (AMD EPYC)."]}}